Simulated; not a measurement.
{"formula": "Nb13W3", "space_group": "Amm2", "property": "relaxed structure and formation energy", "method": {"name": "r²SCAN", "program": "dft", "known_error": "On alloys and other crystals with few anions or none in our tests, it missed measured formation enthalpies by 0.05 eV per atom and volumes by 1.5% on average. Its competing phases and elements may have used any of our builds. Put on one zero, their energies agreed within 0.13 meV per atom in nine of ten, but about one magnetic run in fifty ended in another state."}, "notes": ["A learned potential took the relaxation's first steps, and DFT finished it. No distortion of lower symmetry was looked for, except any that an order of spins or orbitals brings, so the crystal may be unstable against one.", "The values with spin–orbit coupling rest on a further run, with no atom moved. All the others leave it out.", "The hull is built from a list of measured and predicted phases of these elements, in the same method. Most of those were relaxed by a learned potential and then loosely by DFT, which in a few left the potential's cell as it was.", "In our tests the cohesive energies of 22 transition metals missed by 0.4 eV per atom on average, and a compound carries its elements' errors in proportion.", "The states at the Fermi level are averaged over about 0.1 eV.", "A label such as Nb1 counts that element's sites, in the structure's order.", "The formation energy is relative to bcc Nb and bcc W.", "Our list of phases has no other structure of this formula, so none was compared."], "values": {"formation_energy_eV_per_atom": -0.011, "energy_above_hull_meV_per_atom": 11, "cohesive_energy_eV_per_atom": 6.73, "band_gap_eV": 0.0, "states_at_fermi_level_per_eV_per_atom": 1.18, "unenhanced_sommerfeld_coefficient_mJ_per_K2_per_mol_of_atoms": 2.78, "density_g_per_cm3": 10.41, "volume_Å3_per_atom": 17.54, "magnetic_order": "none", "formation_energy_with_spin_orbit_eV_per_atom": -0.005, "band_gap_with_spin_orbit_eV": 0.0, "states_at_fermi_level_with_spin_orbit_per_eV_per_atom": 1.18, "dimensions_of_bonding": 3, "is_polar": true, "nearest_neighbours_Å": {"W–W": 2.77, "Nb–W": 2.8}, "neighbours": {"Nb1": "2 W at 2.83 Å and 12 Nb at 2.86 to 3.33 Å", "Nb2 and Nb6": "4 W (2 at 2.80 and 2 at 3.22 to 3.34 Å) and 10 Nb (6 at 2.83 to 2.86 and 4 at 3.22 to 3.33 Å)", "Nb3 and Nb5": "2 W at 2.81 Å and 12 Nb (6 at 2.84 to 2.88 and 6 at 3.22 to 3.33 Å)", "Nb4": "1 W at 2.85 Å and 13 Nb (7 at 2.86 to 2.89 and 6 at 3.24 to 3.31 Å)", "Nb7": "3 W (1 at 2.81, 1 at 3.25 and 1 at 3.31 Å) and 11 Nb (7 at 2.83 to 2.86 and 4 at 3.24 to 3.31 Å)", "W1": "2 W at 2.77 Å and 12 Nb (6 at 2.81 to 2.85 and 6 at 3.22 to 3.34 Å)", "W2": "3 W (1 at 2.77, 1 at 3.23 and 1 at 3.30 Å) and 11 Nb (7 at 2.80 to 2.83 and 4 at 3.25 to 3.31 Å)"}, "lowest_mixture_of_other_formulas": [{"formula": "Nb", "share_of_atoms": 0.625}, {"formula": "NbW", "space_group": "Fd-3m", "share_of_atoms": 0.375, "formation_energy_eV_per_atom": -0.058, "structure_is_from": "OQMD"}], "energy_above_that_mixture_meV_per_atom": 11}, "structure": {"cell": {"a": 6.532, "b": 9.276, "c": 9.266}, "sites": [["Nb", "2a", 0, 0, 0], ["Nb", "2a", 0, 0, 0.4921], ["Nb", "2b", 0.5, 0, 0.0007], ["Nb", "4c", 0.2521, 0, 0.744], ["Nb", "4d", 0, 0.2458, 0.2462], ["Nb", "4e", 0.5, 0.2463, 0.2461], ["Nb", "8f", 0.2522, 0.2478, 0.4961], ["W", "2b", 0.5, 0, 0.4911], ["W", "4c", 0.2525, 0, 0.2485]], "relaxed_in": "r²SCAN", "before_relaxation": {"source": "a calculated one from the Alexandria database", "space_group": "Amm2", "cell": {"a": 6.564, "b": 9.295, "c": 9.299}, "sites": [["Nb", "2a", 0, 0, 0], ["Nb", "2a", 0, 0, 0.4929], ["Nb", "2b", 0.5, 0, 0.0003], ["Nb", "4c", 0.2518, 0, 0.7445], ["Nb", "4d", 0, 0.2462, 0.2466], ["Nb", "4e", 0.5, 0.2466, 0.2463], ["Nb", "8f", 0.2519, 0.2481, 0.4964], ["W", "2b", 0.5, 0, 0.4919], ["W", "4c", 0.2522, 0, 0.2486]]}}, "notes_on_the_results": {"notes": ["The relaxed crystal is itself among the listed phases, one from Alexandria.", "No lower state came from starting with parallel or opposed spins."]}, "run_times": {"relaxation_and_ground_state": ["The learned potential PET-MAD, first guess at the structure, which DFT may not use (16 atoms): 13 s on 4 vCPUs (AMD EPYC).", "r²SCAN single point, 2 runs (16 atoms): 18 s (108 k-points, light settings) and 22 s (32 k-points, spin-polarised) on 4 vCPUs (AMD EPYC).", "r²SCAN single point, 22 runs (16 atoms): from 13 s to 40 s (both of those: 108 k-points, spin-polarised, light settings) on 16 vCPUs, summing to 6.2 min.", "r²SCAN relaxation (16 atoms, 128 k-points, 6 steps): 21 s on 16 vCPUs (AMD EPYC).", "r²SCAN single point with band energies (16 atoms, 144 k-points, bands at 140 k-points): 29 s on 16 vCPUs (AMD EPYC).", "r²SCAN single point with density of states (16 atoms, 108 k-points, 864-point k-mesh for the density of states): 30 s on 16 vCPUs (AMD EPYC).", "r²SCAN+SOC single point with density of states (16 atoms, 108 k-points, 864-point k-mesh for the density of states): 90 s on 16 vCPUs (AMD EPYC).", "Together these used 2.5 vCPU-hours."]}}